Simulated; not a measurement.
{"material": "amorphous SiO₂/largely crystalline HfO₂ with an oxide layer of 75% Eu and 25% Rb", "family": "dipole layers between amorphous silica and largely crystalline hafnia", "design": {"dopant": "Rb", "codopant": "Eu", "share": 75}, "added_cations_1e14_per_cm2": {"Eu": 5.44, "Rb": 1.81}, "method": "Learned potentials made this structure. NEP89 quenched the two films, and PET-MAD relaxed them, and then, with every mass set to 25 u, melted the middle of the stack at 5000 K, held it at 3200 K for 4.5 ps, cooled it to 1400 K in 9 ps and then to 100 K, and relaxed it. r²SCAN in VASP at 420 eV (PAW, Γ point, dipole correction) then relaxed it for up to 12 steps, towards 0.12 eV/Å. Atoms tagged 0 stayed where the potentials put them, and those tagged 2 moved as one body. A threshold shift is the vacuum step of a blank, which is the same stack with a layer of HfO₂, less this stack's. The learned potential is poor for open 4f shells, so it melted Y in place of Eu, and only the DFT relaxation tells the two apart. There Eu is trivalent, with its 4f electrons held in the core, so their levels are left out of the gap. Our DFT code has no PAW file of Eu, Gd or Yb with 4f in the core, so VASP calculated these cells. The undoped ones are our DFT code's.", "check_against_measurements": "This method missed its check: for six elements, differences between mean shifts were 0.32 V off, where 0.25 was allowed and predicting no change gives 0.44. That supports a large change's direction, and not its size. The other quantities are unchecked. No measured shift was compared for Eu. No measured shift was compared for Rb.", "limits": "There is no silicon channel, gate metal or fixed charge, and the layer was put at the interface by hand. The potentials have no explicit long-range electrostatics. PET-MAD's energies favour large dipoles more than r²SCAN's do, so it probably exaggerates differences between layers. The slab's free faces can set its gap. The melt's height is fixed by an assumed volume for each oxide, which the added thickness mostly repeats.", "note": "This is one small glass. Its step scatters from glass to glass by 0.6 to 1.2 V, depending on the layer, so only the mean of many is a prediction. A state's shares are of its weight inside VASP's PAW spheres, and another division would give other shares.", "zero_of_the_shifts": "The blank only adds HfO₂ to HfO₂, which should shift nothing, yet its vacuum step lies 0.26 ± 0.05 V from that of the stack with no layer, for an unknown cause. So the zero of these shifts is unsure by about that much, and those from the blank were mostly more negative than the measured ones.", "threshold_shift_of_all_cells_V": {"mean": -0.809, "standard_error": 0.083, "cells": 127, "mean_from_the_stack_with_no_layer": -0.547}, "r2SCAN": {"vacuum_step_hafnia_less_silica_eV": -1.586, "slab_gap_eV": 3.933, "highest_filled_state_shares": {"Si": 0.0, "O": 0.82, "Hf": 0.02, "Rb": 0.0, "Eu": 0.17}, "lowest_empty_state_shares": {"Si": 0.0, "O": 0.14, "Hf": 0.85, "Rb": 0.0, "Eu": 0.01}, "threshold_shift_V": -0.255, "largest_force_left_eV_per_angstrom": 0.1, "dopants": {"Eu": {"effective_coordination_number": 5.91, "oxygen_bond_angstrom": 2.339, "share_of_its_oxygens_on_Si": 0.26, "share_of_its_oxygens_on_Hf": 0.78}, "Rb": {"effective_coordination_number": 6.26, "oxygen_bond_angstrom": 3.005, "share_of_its_oxygens_on_Si": 0.85, "share_of_its_oxygens_on_Hf": 0.23}}, "Si_O_Si_bridges": 44, "oxygens_on_one_Si": 8, "O_O_bonds": 0}, "structure_from_the_learned_potentials": {"cell_angstrom": [10.5, 10.5, 30.0], "elements": "Si O O O O Si Si O O O Si O Si O O Si Si O Si Si O O O O O O O Si O O Si O O O O O O O Si O Si Si O O Si O Si O O O O Si O O O O Si O O O Si O O Si O O Si O O Si Si Si O O O O Hf O O Hf Hf O O O O O Hf O O O O O Hf O O O Hf O O O O O O Hf O O Hf Hf Hf O O O O O Hf O O Hf Hf Hf O O Hf O O Hf O O O O Hf Hf O O Hf O Hf O Hf Hf O Hf Hf O Rb O O O Eu O Eu Eu Eu O O O Rb Eu O O Eu O", "tags": "111110100100100011010101010011010011110010011010100100100001111001011011112111211211121112121122212211112122121221111112222221212122112222122222111111111111111111", "positions_angstrom": [[8.998, 2.625, 12.657], [7.723, 9.379, 12.9], [3.213, 8.927, 11.456], [1.345, 0.925, 12.219], [7.787, 3.33, 13.54], [1.683, 9.349, 6.22], [9.179, 6.839, 9.94], [3.358, 4.165, 8.816], [4.925, 0.256, 5.978], [8.23, 7.975, 10.613], [9.61, 0.079, 6.404], [5.833, 0.377, 8.444], [3.953, 2.268, 11.684], [0.012, 7.313, 9.096], [5.95, 8.423, 5.648], [5.747, 9.278, 8.714], [8.544, 1.435, 10.091], [2.666, 3.208, 12.138], [7.364, 8.308, 6.492], [6.185, 2.785, 13.696], [2.105, 6.207, 8.063], [1.188, 7.469, 11.643], [8.967, 1.576, 6.226], [10.147, 1.309, 10.277], [4.511, 8.769, 7.769], [5.487, 9.216, 10.35], [7.072, 8.589, 8.076], [4.584, 9.181, 6.175], [10.331, 3.349, 12.062], [4.214, 0.708, 12.071], [1.116, 0.447, 8.525], [5.28, 3.004, 12.312], [8.209, 4.13, 6.916], [3.106, 8.949, 5.497], [9.999, 7.123, 13.763], [1.147, 5.243, 12.875], [7.893, 10.478, 10.346], [5.12, 9.169, 13.159], [8.014, 2.541, 7.148], [8.266, 6.064, 8.817], [8.386, 9.367, 11.442], [0.682, 6.831, 7.692], [0.907, 7.991, 6.613], [9.982, 9.6, 11.68], [4.613, 9.679, 11.681], [1.533, 2.036, 8.51], [0.761, 0.994, 13.758], [8.243, 2.182, 8.72], [1.463, 4.728, 10.307], [2.145, 10.183, 7.532], [6.48, 2.259, 6.74], [0.509, 0.182, 11.089], [10.131, 0.107, 7.962], [10.202, 5.732, 7.036], [6.184, 1.22, 14.182], [7.892, 6.78, 6.323], [8.597, 5.654, 7.267], [3.987, 2.076, 7.55], [8.492, 9.428, 6.085], [9.59, 6.02, 11.303], [1.288, 4.042, 11.783], [3.394, 6.451, 10.501], [8.072, 2.297, 11.365], [5.31, 1.259, 7.182], [0.48, 10.253, 5.526], [3.753, 2.058, 10.102], [3.064, 2.584, 8.748], [1.453, 10.175, 9.903], [3.232, 7.131, 13.293], [2.675, 5.5, 9.383], [2.799, 7.392, 11.764], [0.179, 6.512, 12.47], [9.728, 8.365, 17.378], [5.704, 5.442, 18.638], [1.991, 9.277, 22.689], [7.778, 8.453, 15.508], [6.542, 9.723, 14.59], [5.09, 0.375, 18.409], [8.989, 9.277, 22.688], [2.026, 0.977, 20.391], [1.928, 6.508, 20.293], [3.741, 8.951, 24.502], [5.356, 8.185, 18.651], [1.809, 5.022, 18.907], [0.214, 10.443, 20.866], [1.986, 1.304, 22.488], [8.825, 1.485, 17.003], [0.199, 5.295, 20.885], [3.842, 5.774, 20.68], [5.49, 4.026, 22.688], [0.573, 2.369, 20.172], [8.991, 4.029, 22.691], [5.719, 6.799, 20.089], [1.906, 0.116, 18.507], [3.739, 1.258, 24.442], [0.239, 6.51, 24.453], [3.741, 10.39, 22.971], [1.123, 9.95, 14.203], [7.24, 6.509, 24.447], [1.991, 4.029, 22.686], [9.021, 5.362, 18.758], [3.576, 0.359, 16.119], [3.743, 10.394, 20.89], [5.301, 1.132, 20.275], [0.242, 3.699, 24.501], [5.046, 8.837, 15.92], [5.49, 7.805, 24.078], [0.239, 10.392, 22.972], [7.273, 4.117, 18.85], [7.238, 3.699, 24.503], [10.41, 2.836, 17.456], [0.239, 8.953, 24.501], [8.988, 1.305, 22.491], [3.466, 2.342, 20.224], [3.98, 9.322, 17.63], [7.246, 5.427, 20.795], [5.848, 2.917, 19.563], [9.097, 1.136, 20.399], [9.028, 6.623, 20.361], [8.989, 7.805, 24.079], [8.991, 6.556, 22.494], [3.741, 6.509, 24.45], [5.489, 2.554, 24.077], [5.487, 1.304, 22.492], [0.239, 1.259, 24.444], [0.044, 3.956, 19.114], [7.238, 8.95, 24.502], [0.216, 7.695, 19.896], [5.488, 6.552, 22.494], [5.48, 3.55, 14.905], [8.99, 2.554, 24.077], [1.989, 7.806, 24.082], [7.192, 0.328, 16.388], [8.683, 2.982, 19.779], [0.24, 5.144, 22.979], [5.491, 9.276, 22.686], [3.741, 5.143, 22.977], [7.24, 1.258, 24.449], [0.934, 8.825, 18.279], [7.24, 5.141, 22.976], [1.988, 6.556, 22.497], [1.99, 2.554, 24.074], [7.241, 10.392, 22.975], [3.74, 3.7, 24.502], [3.021, 4.77, 14.859], [10.211, 0.425, 16.128], [9.63, 1.385, 13.536], [7.203, 0.393, 20.819], [1.793, 1.596, 16.642], [2.644, 7.962, 19.086], [9.946, 8.779, 15.217], [3.163, 9.032, 14.556], [7.505, 8.953, 17.746], [8.809, 0.292, 18.588], [7.355, 2.996, 17.206], [1.503, 2.126, 14.592], [7.113, 6.323, 13.203], [5.318, 1.892, 16.446], [3.494, 2.986, 17.184], [2.101, 8.568, 16.606], [3.884, 4.055, 19.005], [7.577, 7.844, 19.815]]}, "structure_after_r2SCAN": {"cell_angstrom": [10.5, 10.5, 30.0], "elements": "Si O O O O Si Si O O O Si O Si O O Si Si O Si Si O O O O O O O Si O O Si O O O O O O O Si O Si Si O O Si O Si O O O O Si O O O O Si O O O Si O O Si O O Si O O Si Si Si O O O O Hf O O Hf Hf O O O O O Hf O O O O O Hf O O O Hf O O O O O O Hf O O Hf Hf Hf O O O O O Hf O O Hf Hf Hf O O Hf O O Hf O O O O Hf Hf O O Hf O Hf O Hf Hf O Hf Hf O Rb O O O Eu O Eu Eu Eu O O O Rb Eu O O Eu O", "tags": "111110100100100011010101010011010011110010011010100100100001111001011011112111211211121112121122212211112122121221111112222221212122112222122222111111111111111111", "positions_angstrom": [[9.067, 2.589, 12.614], [7.837, 9.396, 12.911], [3.228, 8.917, 11.541], [1.403, 0.93, 12.141], [7.871, 3.311, 13.493], [1.683, 9.349, 6.22], [9.189, 6.811, 9.941], [3.358, 4.165, 8.816], [4.925, 0.256, 5.978], [8.252, 7.936, 10.639], [9.61, 0.079, 6.404], [5.833, 0.377, 8.444], [4.005, 2.249, 11.651], [0.012, 7.313, 9.096], [5.95, 8.423, 5.648], [5.747, 9.278, 8.714], [8.575, 1.392, 10.059], [2.739, 3.208, 12.111], [7.364, 8.308, 6.492], [6.267, 2.767, 13.593], [2.105, 6.207, 8.063], [1.238, 7.411, 11.656], [8.967, 1.576, 6.226], [10.181, 1.246, 10.231], [4.511, 8.769, 7.769], [5.48, 9.202, 10.338], [7.072, 8.589, 8.076], [4.584, 9.181, 6.175], [10.392, 3.3, 12.004], [4.24, 0.693, 12.074], [1.116, 0.447, 8.525], [5.366, 2.976, 12.212], [8.209, 4.13, 6.916], [3.106, 8.949, 5.497], [10.009, 7.039, 13.732], [1.168, 5.184, 12.882], [7.934, 10.432, 10.332], [5.228, 9.152, 13.119], [8.014, 2.541, 7.148], [8.266, 6.064, 8.817], [8.448, 9.332, 11.433], [0.682, 6.831, 7.692], [0.907, 7.991, 6.613], [10.05, 9.548, 11.653], [4.645, 9.668, 11.678], [1.533, 2.036, 8.51], [0.839, 0.986, 13.681], [8.243, 2.182, 8.72], [1.484, 4.73, 10.311], [2.145, 10.183, 7.532], [6.48, 2.259, 6.74], [0.562, 0.135, 11.054], [10.131, 0.107, 7.962], [10.202, 5.732, 7.036], [6.254, 1.205, 14.072], [7.892, 6.78, 6.323], [8.597, 5.654, 7.267], [3.987, 2.076, 7.55], [8.492, 9.428, 6.085], [9.63, 5.96, 11.27], [1.342, 4.008, 11.772], [3.43, 6.459, 10.462], [8.125, 2.248, 11.342], [5.31, 1.259, 7.182], [0.48, 10.253, 5.526], [3.764, 2.021, 10.081], [3.064, 2.584, 8.748], [1.502, 10.132, 9.869], [3.341, 7.018, 13.245], [2.675, 5.5, 9.383], [2.852, 7.348, 11.752], [0.206, 6.443, 12.441], [9.794, 8.346, 17.367], [5.868, 5.404, 18.544], [2.123, 9.215, 22.528], [7.816, 8.412, 15.476], [6.636, 9.71, 14.537], [5.314, 0.228, 18.303], [9.121, 9.215, 22.526], [2.175, 0.924, 20.259], [2.032, 6.454, 20.158], [3.873, 8.889, 24.341], [5.396, 8.104, 18.624], [1.902, 4.997, 18.768], [0.351, 10.401, 20.702], [2.118, 1.242, 22.326], [8.951, 1.509, 16.859], [0.31, 5.228, 20.741], [3.948, 5.739, 20.57], [5.622, 3.963, 22.526], [0.741, 2.294, 19.925], [9.123, 3.967, 22.53], [5.85, 6.735, 20.017], [2.121, 0.016, 18.411], [3.872, 1.196, 24.281], [0.371, 6.448, 24.291], [3.874, 10.328, 22.81], [1.211, 9.954, 14.125], [7.372, 6.447, 24.286], [2.123, 3.967, 22.525], [9.14, 5.327, 18.61], [3.72, 0.302, 16.051], [3.883, 10.323, 20.74], [5.453, 1.06, 20.138], [0.375, 3.637, 24.34], [5.164, 8.782, 15.899], [5.622, 7.742, 23.916], [0.371, 10.33, 22.811], [7.416, 4.081, 18.733], [7.371, 3.637, 24.342], [10.5, 2.87, 17.292], [0.371, 8.89, 24.34], [9.12, 1.243, 22.33], [3.644, 2.253, 20.113], [4.06, 9.258, 17.575], [7.39, 5.339, 20.671], [6.008, 2.797, 19.33], [9.241, 1.119, 20.254], [9.148, 6.567, 20.216], [9.121, 7.743, 23.917], [9.123, 6.494, 22.332], [3.873, 6.447, 24.288], [5.621, 2.491, 23.916], [5.62, 1.242, 22.33], [0.372, 1.197, 24.283], [0.156, 3.928, 18.962], [7.37, 8.888, 24.341], [0.332, 7.633, 19.808], [5.62, 6.49, 22.333], [5.578, 3.572, 14.789], [9.122, 2.492, 23.916], [2.121, 7.744, 23.92], [7.351, 0.354, 16.22], [8.836, 2.975, 19.687], [0.372, 5.082, 22.817], [5.623, 9.213, 22.524], [3.873, 5.08, 22.815], [7.373, 1.196, 24.287], [1.02, 8.788, 18.209], [7.372, 5.079, 22.815], [2.121, 6.494, 22.336], [2.122, 2.492, 23.912], [7.373, 10.33, 22.813], [3.872, 3.638, 24.34], [3.066, 4.741, 14.831], [10.345, 0.396, 16.089], [9.698, 1.352, 13.501], [7.352, 0.336, 20.681], [1.905, 1.549, 16.552], [2.726, 7.893, 18.956], [10.014, 8.737, 15.166], [3.242, 8.982, 14.481], [7.5, 8.991, 17.705], [8.9, 0.346, 18.454], [7.533, 3.036, 17.06], [1.588, 2.132, 14.486], [7.186, 6.194, 13.564], [5.462, 1.891, 16.364], [3.594, 2.967, 17.057], [2.146, 8.531, 16.522], [4.014, 4.027, 18.892], [7.666, 7.774, 19.765]]}, "run_times": ["melt and quench of 2 cells with the learned potential PET-MAD, 64 runs (162 atoms): 2,958 to 5,435 s each on 4 vCPUs (AMD EPYC, Intel Xeon).", "r²SCAN relaxation in VASP, 127 runs (162 atoms): 1,085 to 6,194 s each on 16 vCPUs (AMD EPYC, Intel Xeon).", "HSE06 single point in VASP, 4 runs (162 atoms): 1,265 to 1,934 s each on 16 vCPUs (AMD EPYC, Intel Xeon)."]}